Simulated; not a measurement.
{"formula": "CsHS6", "space_group": "P-1", "property": "electric field gradients and quadrupole couplings", "method": {"name": "r²SCAN+rVV10", "program": "dft", "known_error": "In our tests on 74 crystals, 83 quadrupole couplings of various elements lay typically 10% from the measured ones, and within 25% four times in five, though small ones can be far off."}, "notes": ["The gradients are for atoms at rest. Vzz is the tensor's principal value of largest size. A coupling is the size of eQVzz/h, for the isotope's tabulated quadrupole moment Q (Stone, IAEA, INDC(NDS)-0833, 2021). A site's number counts its element's sites in the structure's order.", "Our tests had no ²H.", "The remaining notes are on the crystal's structure and ground state.", "The gap in r²SCAN+rVV10 is typically 20 to 30% too narrow, by our tests."], "caution": "Some of these results are doubtful; see the notes after them.", "structure": {"cell": {"a": 7.037, "b": 10.805, "c": 10.786, "alpha": 75.54, "beta": 87.93, "gamma": 79.79}, "sites": [["Cs", "2i", 0.1792, 0.2986, 0.4056], ["Cs", "2i", 0.3216, 0.6703, 0.0672], ["H", "2i", 0.1661, 0.3953, 0.8677], ["H", "2i", 0.3369, 0.6016, 0.5705], ["S", "2i", 0.0942, 0.2123, 0.7559], ["S", "2i", 0.1475, 0.3728, 0.0577], ["S", "2i", 0.1852, 0.0615, 0.0586], ["S", "2i", 0.1956, 0.3863, 0.7372], ["S", "2i", 0.2114, 0.9314, 0.4225], ["S", "2i", 0.2069, 0.7936, 0.7336], ["S", "2i", 0.2826, 0.6185, 0.4379], ["S", "2i", 0.2841, 0.0684, 0.8724], ["S", "2i", 0.3109, 0.1925, 0.1214], ["S", "2i", 0.3237, 0.9306, 0.6], ["S", "2i", 0.3911, 0.7857, 0.3631], ["S", "2i", 0.3776, 0.6176, 0.7429]], "relaxed_in": "r²SCAN+rVV10", "starting_structure": "a guess, made by putting other elements into another crystal's structure, and relaxing or resizing it with learned potentials"}, "values": {"sites": {"Cs1": {"Vzz_1e21_V_per_m2": 4.93, "asymmetry": 0.58, "isotope": "133Cs", "quadrupole_coupling_size_MHz": 0.409, "highest_NQR_line_MHz": 0.084}, "Cs2": {"Vzz_1e21_V_per_m2": 2.01, "asymmetry": 0.99, "isotope": "133Cs", "quadrupole_coupling_size_MHz": 0.167, "highest_NQR_line_MHz": 0.032}, "H1": {"Vzz_1e21_V_per_m2": 0.94, "asymmetry": 0.22, "isotope": "2H", "quadrupole_coupling_size_MHz": 0.065, "highest_NQR_line_MHz": 0.052}, "H2": {"Vzz_1e21_V_per_m2": 0.85, "asymmetry": 0.25, "isotope": "2H", "quadrupole_coupling_size_MHz": 0.059, "highest_NQR_line_MHz": 0.048}, "S1": {"Vzz_1e21_V_per_m2": -26.1, "asymmetry": 0.58, "Vzz_axis": "at 89° to its shortest bond (to S)", "isotope": "33S", "quadrupole_coupling_size_MHz": 43.9, "highest_NQR_line_MHz": 23.1}, "S2": {"Vzz_1e21_V_per_m2": 26.4, "asymmetry": 0.17, "Vzz_axis": "towards a neighbouring S", "isotope": "33S", "quadrupole_coupling_size_MHz": 44.3, "highest_NQR_line_MHz": 22.2}, "S3": {"Vzz_1e21_V_per_m2": -26.1, "asymmetry": 0.55, "Vzz_axis": "at 89° to its shortest bond (to S)", "isotope": "33S", "quadrupole_coupling_size_MHz": 43.8, "highest_NQR_line_MHz": 23.0}, "S4": {"Vzz_1e21_V_per_m2": 23.4, "asymmetry": 0.8, "Vzz_axis": "towards a neighbouring S", "isotope": "33S", "quadrupole_coupling_size_MHz": 39.3, "highest_NQR_line_MHz": 21.7}, "S5": {"Vzz_1e21_V_per_m2": -26.0, "asymmetry": 0.54, "Vzz_axis": "at 89° to its shortest bond (to S)", "isotope": "33S", "quadrupole_coupling_size_MHz": 43.7, "highest_NQR_line_MHz": 22.9}, "S6": {"Vzz_1e21_V_per_m2": -26.5, "asymmetry": 0.57, "Vzz_axis": "at 89° to its shortest bond (to S)", "isotope": "33S", "quadrupole_coupling_size_MHz": 44.5, "highest_NQR_line_MHz": 23.5}, "S7": {"Vzz_1e21_V_per_m2": 22.8, "asymmetry": 0.82, "Vzz_axis": "at 70° to the line to its nearest atom, an H", "isotope": "33S", "quadrupole_coupling_size_MHz": 38.2, "highest_NQR_line_MHz": 21.2}, "S8": {"Vzz_1e21_V_per_m2": -26.3, "asymmetry": 0.54, "Vzz_axis": "at 88° to its shortest bond (to S)", "isotope": "33S", "quadrupole_coupling_size_MHz": 44.2, "highest_NQR_line_MHz": 23.1}, "S9": {"Vzz_1e21_V_per_m2": -25.6, "asymmetry": 0.6, "Vzz_axis": "at 89° to its shortest bond (to S)", "isotope": "33S", "quadrupole_coupling_size_MHz": 42.9, "highest_NQR_line_MHz": 22.7}, "S10": {"Vzz_1e21_V_per_m2": -26.1, "asymmetry": 0.55, "Vzz_axis": "at 89° to its shortest bond (to S)", "isotope": "33S", "quadrupole_coupling_size_MHz": 43.7, "highest_NQR_line_MHz": 22.9}, "S11": {"Vzz_1e21_V_per_m2": -28.1, "asymmetry": 0.52, "Vzz_axis": "at 90° to its shortest bond (to S)", "isotope": "33S", "quadrupole_coupling_size_MHz": 47.2, "highest_NQR_line_MHz": 24.6}, "S12": {"Vzz_1e21_V_per_m2": 25.5, "asymmetry": 0.12, "Vzz_axis": "towards a neighbouring S", "isotope": "33S", "quadrupole_coupling_size_MHz": 42.8, "highest_NQR_line_MHz": 21.5}}}, "ground_state": {"method": "r²SCAN+rVV10", "program": "dft", "energy_above_hull_meV_per_atom": 0, "magnetic_order": "none"}, "notes_on_the_results": {"notes": ["By Löwdin's projections, S11's p orbital along the axis of Vzz holds 1.83 electrons, and the two across it 1.12 each on average; S2's p orbital along the axis of Vzz holds 1.01 electrons, and the two across it 1.72 each on average; S6's p orbital along the axis of Vzz holds 1.80 electrons, and the two across it 1.13 each on average. These counts move charge from anions to cations, so they compare only between sites with like neighbours, and to about 0.03 electron. In our tests such counts followed large changes of a gradient, but not always those of about 10%.", "Where the asymmetry is near 1, Vzz's sign and axis say little."]}, "run_times": {"this_property": ["r²SCAN+rVV10 single point with electric field gradients (32 atoms, 60 k-points): 32 s on 16 vCPUs (Intel Xeon).", "r²SCAN+rVV10 single point (32 atoms, 60 k-points): 50 s on 16 vCPUs (Intel Xeon).", "Together these used 22 vCPU-minutes."]}}